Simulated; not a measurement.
{"formula": "Sc4MgSnC2", "space_group": "P-6m2", "property": "Mössbauer parameters", "of": {"nucleus": "119Sn"}, "method": {"name": "r²SCAN", "program": "dft", "known_error": "In our tests its isomer shifts missed 27 measured ones by 0.12 mm/s on average, and its splittings were typically a quarter off, and too large for tin(II)."}, "notes": ["The parameters are for atoms at rest. Velocities are for the γ ray of 23.87 keV. The splitting has the sign of eQVzz, for the excited level's tabulated quadrupole moment Q of −132 mb (Stone, IAEA, INDC(NDS)-0833, 2021).", "The hyperfine field rests on the calculated magnetic order, leaves out its orbital and dipolar parts, and isn't given as a value. At Sb in Pd₂MnSb it was 15% too large (Phys. Rev. C 13, OSTI 7362589).", "The isomer shift is against CaSnO₃ or SnO₂, from the density at the nucleus by a straight line that is fitted to the measured shifts of 27 sites. How well it ranks similar crystals hasn't been tested.", "Spin–orbit coupling is left out, which can move the gradients at and beside Sn. In our tests it moved some heavy elements' by next to nothing, and Bi's in Bi₂Se₃ by over half.", "The gradients are those of the magnetic state, whose order, uneven filling of the orbitals or slight distortion can give a site a gradient or an asymmetry that the structure's symmetry forbids."], "caution": "The crystal's structure or ground state is in some doubt; see the notes after the results.", "values": {"sites": {"Sn": {"isomer_shift_mm_per_s": 2.22, "quadrupole_splitting_mm_per_s": 3.04, "Vzz_1e21_V_per_m2": -36.7, "asymmetry": 0, "Vzz_axis": "along c", "contact_hyperfine_field_T": null}}}, "structure": {"cell": {"a": 3.351, "c": 15.513}, "sites": [["Sc", "2g", 0, 0, 0.3393], ["Sc", "2h", "1/3", "2/3", 0.1826], ["Mg", "1a", 0, 0, 0], ["Sn", "1d", "1/3", "2/3", 0.5], ["C", "2i", "2/3", "1/3", 0.2609]], "relaxed_in": "r²SCAN", "starting_structure": "a calculated one from the Open Quantum Materials Database"}, "ground_state": {"method": "r²SCAN", "program": "dft", "energy_above_hull_meV_per_atom": 98, "magnetic_order": "antiferromagnetic"}, "notes_on_the_results": {"notes": ["At Sn the calculation gives a contact hyperfine field of zero.", "By Löwdin's projections, Sn's valence shell holds 1.54 s and 2.98 p electrons, of which the p orbital along the axis of Vzz holds 1.34 electrons, and the two across it 0.82 each on average. These counts move charge from anions to cations, so they compare only between sites with like neighbours, and to about 0.03 electron. In our tests such counts followed large changes of a gradient, but not always those of about 10%. In a few test crystals an s electron was worth about +3.6 mm/s of shift, and a p electron −0.4.", "The remaining notes are on the crystal's structure and ground state.", "Only some starts reach its moments, and DFT often gives such a metal moments that the real one lacks, so this one's may not be real."]}, "run_times": {"this_property": ["r²SCAN single point with electric field gradients, 2 runs (8 atoms, spin-polarised): 57 s (3,456 k-points) and 57 s (1,444 k-points) on 16 vCPUs (AMD EPYC).", "r²SCAN single point (8 atoms, 900 k-points, spin-polarised): 45 s on 16 vCPUs (Intel Xeon).", "Together these used 42 vCPU-minutes."]}}